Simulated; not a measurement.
{"material": "amorphous Sc₀.₆Sr₀.₄O₀.₇₉N₀.₃₄ on 4H-SiC", "family": "amorphous insulators on GaN and silicon carbide", "design": {"channel": "4H-SiC", "host": "Sc", "guest": "Sr", "share": 0.4, "nitrogen": 0.3}, "what": "one periodic stack of amorphous Sc₀.₆Sr₀.₄O₀.₇₉N₀.₃₄ and 4H-SiC(0001), with two interfaces", "formula": "Sc30Sr20C120H24N20O47Si120", "method": "Quenched from the melt with the learned potential PET-MAD, and partly relaxed in r²SCAN with the channel's inner planes held. The barriers use this stack's line-up, HSE06 edges for the channel, and dielectric-dependent PBE0 edges for the vibrating glass. The channel is two mirrored halves, whose backs are capped with hydrogen and face each other across a gap.", "check_against_measurements": {"summary": "Barriers for holes were compared with 18 photoemission values from three groups, mostly of simple oxides on GaN. A change of insulator within one group's values was 0.63 eV off, against 1.03 eV for predicting no change, but among the metal oxides alone it was hardly better than predicting no change. Barriers for electrons failed the same check (1.6 eV off, no better than no change), and oxynitrides, the interface's own dipole and the other properties are unchecked.", "properties": {"barrier for holes": {"bar": "missed, with an error in a change of 0.63 eV, where 0.5 was allowed and predicting no change gives 1.03", "least_change_taken_as_resolved": "0.65 eV"}}, "failed": {"barrier for electrons": "an error in a change of 1.63 eV, against a bar of 0.50 and 1.60 for predicting no change"}}, "known_limit": "Against 12 measured cases on GaN and SiC, ten of this method's conduction edges were within about 0.8 eV, as often high as low. MgO's was about 3 eV too low, and that of an oxide of Al and Ti 1.5 eV too high. So a change in the barrier for electrons between insulators was no better than predicting none.", "caveats": ["By our own rule, a cell is partly crystallised if its cations' strongest Bragg peak is over half a perfect crystal's. Glassy ones have 0.15 to 0.4 of it, and some lie between.", "The hybrid's gaps of these glasses can miss those of real films by about 2 eV either way. Silica's is 9.9 eV against a measured 8.9 (Afanas'ev and Stesmans, 2000), and MgO's barriers on GaN are 2.3 eV for holes and 0.1 for electrons, against a measured 1.2 and 2.8 (Supardan and colleagues, 2019)."], "quench_ps": 13.8, "partly_crystallised": false, "strongest_bragg_peak_of_the_cations": 0.206, "barriers_ev": {"electrons": 0.057, "holes": 0.398}, "r2scan_gap_at_one_k_point_ev": 1.34, "largest_force_left_ev_angstrom": 0.093, "structure_from_learned_potential": {"lattice_angstrom": [[9.228, 5.328, 0.0], [-9.228, 5.328, 0.0], [0.0, 0.0, 50.262]], "sites_fractional": [["Si", 0.001, 0.4943, 0.5446], ["Si", 0.1673, 0.8438, 0.5445], ["Si", 0.001, 0.0033, 0.5464], ["Si", 0.1677, 0.332, 0.5457], ["Si", 0.3297, 0.6787, 0.5493], ["Si", 0.3364, 0.1713, 0.545], ["Si", 0.5062, 0.5031, 0.5459], ["Si", 0.6704, 0.8314, 0.5477], ["Si", 0.5006, 0.002, 0.5358], ["Si", 0.6666, 0.333, 0.5437], ["Si", 0.8451, 0.6641, 0.5478], ["Si", 0.8248, 0.1585, 0.5468], ["C", 0.164, 0.6699, 0.5335], ["C", 0.3347, 0.0048, 0.5315], ["C", 0.169, 0.1677, 0.5328], ["C", 0.3354, 0.5066, 0.5353], ["C", 0.502, 0.8338, 0.5337], ["C", 0.5013, 0.3354, 0.5321], ["C", 0.6737, 0.6673, 0.5342], ["C", 0.8321, 0.9978, 0.5334], ["C", 0.6674, 0.1688, 0.5312], ["C", 0.8353, 0.4963, 0.5324], ["C", 0.9998, 0.8368, 0.5327], ["C", 0.9986, 0.3274, 0.533], ["Si", 0.1658, 0.6666, 0.4957], ["Si", 0.3325, 0.0009, 0.4938], ["Si", 0.1667, 0.1669, 0.4953], ["Si", 0.3334, 0.5017, 0.4964], ["Si", 0.5003, 0.8318, 0.4949], ["Si", 0.5, 0.3343, 0.4949], ["Si", 0.669, 0.6673, 0.4962], ["Si", 0.8335, 0.9993, 0.4958], ["Si", 0.6681, 0.168, 0.4938], ["Si", 0.8339, 0.5001, 0.4951], ["Si", 0.9987, 0.8334, 0.4955], ["Si", 0.9997, 0.3318, 0.4955], ["C", 0.1667, 0.5, 0.4827], ["C", 0.3333, 0.8333, 0.4827], ["C", 0.1667, 1.0, 0.4827], ["C", 0.3333, 0.3333, 0.4827], ["C", 0.5, 0.6667, 0.4827], ["C", 0.5, 0.1667, 0.4827], ["C", 0.6667, 0.5, 0.4827], ["C", 0.8333, 0.8333, 0.4827], ["C", 0.6667, 1.0, 0.4827], ["C", 0.8333, 0.3333, 0.4827], ["C", 0.0, 0.6667, 0.4827], ["C", 0.0, 0.1667, 0.4827], ["Si", 0.1667, 0.5, 0.445], ["Si", 0.3333, 0.8333, 0.445], ["Si", 0.1667, 1.0, 0.445], ["Si", 0.3333, 0.3333, 0.445], ["Si", 0.5, 0.6667, 0.445], ["Si", 0.5, 0.1667, 0.445], ["Si", 0.6667, 0.5, 0.445], ["Si", 0.8333, 0.8333, 0.445], ["Si", 0.6667, 1.0, 0.445], ["Si", 0.8333, 0.3333, 0.445], ["Si", 0.0, 0.6667, 0.445], ["Si", 0.0, 0.1667, 0.445], ["C", 0.1667, 0.6667, 0.4325], ["C", 0.3333, 0.0, 0.4325], ["C", 0.1667, 0.1667, 0.4325], ["C", 0.3333, 0.5, 0.4325], ["C", 0.5, 0.8333, 0.4325], ["C", 0.5, 0.3333, 0.4325], ["C", 0.6667, 0.6667, 0.4325], ["C", 0.8333, 0.0, 0.4325], ["C", 0.6667, 0.1667, 0.4325], ["C", 0.8333, 0.5, 0.4325], ["C", 0.0, 0.8333, 0.4325], ["C", 0.0, 0.3333, 0.4325], ["Si", 0.1667, 0.6667, 0.3949], ["Si", 0.3333, 0.0, 0.3949], ["Si", 0.1667, 0.1667, 0.3949], ["Si", 0.3333, 0.5, 0.3949], ["Si", 0.5, 0.8333, 0.3949], ["Si", 0.5, 0.3333, 0.3949], ["Si", 0.6667, 0.6667, 0.3949], ["Si", 0.8333, 0.0, 0.3949], ["Si", 0.6667, 0.1667, 0.3949], ["Si", 0.8333, 0.5, 0.3949], ["Si", 0.0, 0.8333, 0.3949], ["Si", 0.0, 0.3333, 0.3949], ["C", 1.0, 0.5, 0.3825], ["C", 0.1667, 0.8333, 0.3825], ["C", 0.0, 0.0, 0.3825], ["C", 0.1667, 0.3333, 0.3825], ["C", 0.3333, 0.6667, 0.3825], ["C", 0.3333, 0.1667, 0.3825], ["C", 0.5, 0.5, 0.3825], ["C", 0.6667, 0.8333, 0.3825], ["C", 0.5, 1.0, 0.3825], ["C", 0.6667, 0.3333, 0.3825], ["C", 0.8333, 0.6667, 0.3825], ["C", 0.8333, 0.1667, 0.3825], ["Si", 1.0, 0.5, 0.3448], ["Si", 0.1667, 0.8333, 0.3448], ["Si", 0.0, 0.0, 0.3448], ["Si", 0.1667, 0.3333, 0.3448], ["Si", 0.3333, 0.6667, 0.3448], ["Si", 0.3333, 0.1667, 0.3448], ["Si", 0.5, 0.5, 0.3448], ["Si", 0.6667, 0.8333, 0.3448], ["Si", 0.5, 1.0, 0.3448], ["Si", 0.6667, 0.3333, 0.3448], ["Si", 0.8333, 0.6667, 0.3448], ["Si", 0.8333, 0.1667, 0.3448], ["C", 0.1667, 0.6667, 0.3323], ["C", 0.3333, 0.0, 0.3323], ["C", 0.1667, 0.1667, 0.3323], ["C", 0.3333, 0.5, 0.3323], ["C", 0.5, 0.8333, 0.3323], ["C", 0.5, 0.3333, 0.3323], ["C", 0.6667, 0.6667, 0.3323], ["C", 0.8333, 0.0, 0.3323], ["C", 0.6667, 0.1667, 0.3323], ["C", 0.8333, 0.5, 0.3323], ["C", 0.0, 0.8333, 0.3323], ["C", 0.0, 0.3333, 0.3323], ["H", 0.1667, 0.6667, 0.311], ["H", 0.3333, 0.0, 0.311], ["H", 0.1667, 0.1667, 0.311], ["H", 0.3333, 0.5, 0.311], ["H", 0.5, 0.8333, 0.311], ["H", 0.5, 0.3333, 0.311], ["H", 0.6667, 0.6667, 0.311], ["H", 0.8333, 0.0, 0.311], ["H", 0.6667, 0.1667, 0.311], ["H", 0.8333, 0.5, 0.311], ["H", 0.0, 0.8333, 0.311], ["H", 0.0, 0.3333, 0.311], ["Si", 0.0021, 0.5014, 0.0025], ["Si", 0.1699, 0.8361, 0.9986], ["Si", 0.9989, 0.0017, 0.9981], ["Si", 0.1676, 0.3354, 0.9993], ["Si", 0.3316, 0.6666, 0.9982], ["Si", 0.3339, 0.1695, 0.0008], ["Si", 0.4997, 0.5, 0.0007], ["Si", 0.6636, 0.8336, 0.9976], ["Si", 0.5061, 0.0083, 0.9998], ["Si", 0.663, 0.3355, 0.0005], ["Si", 0.8345, 0.6691, 0.9992], ["Si", 0.8362, 0.1694, 0.9986], ["C", 0.1683, 0.6698, 0.0127], ["C", 0.3354, 0.0025, 0.0123], ["C", 0.1659, 0.1683, 0.0122], ["C", 0.3334, 0.5017, 0.0123], ["C", 0.4984, 0.8356, 0.0115], ["C", 0.4991, 0.3346, 0.0136], ["C", 0.6675, 0.6678, 0.0119], ["C", 0.8319, 0.0004, 0.0118], ["C", 0.6705, 0.1723, 0.0125], ["C", 0.8324, 0.5014, 0.0123], ["C", 0.0014, 0.8348, 0.0116], ["C", 0.002, 0.3344, 0.0127], ["Si", 0.1672, 0.6674, 0.0501], ["Si", 0.3334, 0.9999, 0.0499], ["Si", 0.1661, 0.1668, 0.0498], ["Si", 0.3333, 0.5005, 0.0498], ["Si", 0.4998, 0.8337, 0.0493], ["Si", 0.4997, 0.3334, 0.0506], ["Si", 0.6673, 0.6676, 0.0496], ["Si", 0.8328, 0.9997, 0.0492], ["Si", 0.6673, 0.1671, 0.05], ["Si", 0.8335, 0.5004, 0.0502], ["Si", 0.0001, 0.8338, 0.0494], ["Si", 0.0004, 0.3332, 0.0502], ["C", 0.1667, 0.5, 0.0625], ["C", 0.3333, 0.8333, 0.0625], ["C", 0.1667, 1.0, 0.0625], ["C", 0.3333, 0.3333, 0.0625], ["C", 0.5, 0.6667, 0.0625], ["C", 0.5, 0.1667, 0.0625], ["C", 0.6667, 0.5, 0.0625], ["C", 0.8333, 0.8333, 0.0625], ["C", 0.6667, 1.0, 0.0625], ["C", 0.8333, 0.3333, 0.0625], ["C", 0.0, 0.6667, 0.0625], ["C", 0.0, 0.1667, 0.0625], ["Si", 0.1667, 0.5, 0.1002], ["Si", 0.3333, 0.8333, 0.1002], ["Si", 0.1667, 1.0, 0.1002], ["Si", 0.3333, 0.3333, 0.1002], ["Si", 0.5, 0.6667, 0.1002], ["Si", 0.5, 0.1667, 0.1002], ["Si", 0.6667, 0.5, 0.1002], ["Si", 0.8333, 0.8333, 0.1002], ["Si", 0.6667, 1.0, 0.1002], ["Si", 0.8333, 0.3333, 0.1002], ["Si", 0.0, 0.6667, 0.1002], ["Si", 0.0, 0.1667, 0.1002], ["C", 0.1667, 0.6667, 0.1127], ["C", 0.3333, 0.0, 0.1127], ["C", 0.1667, 0.1667, 0.1127], ["C", 0.3333, 0.5, 0.1127], ["C", 0.5, 0.8333, 0.1127], ["C", 0.5, 0.3333, 0.1127], ["C", 0.6667, 0.6667, 0.1127], ["C", 0.8333, 0.0, 0.1127], ["C", 0.6667, 0.1667, 0.1127], ["C", 0.8333, 0.5, 0.1127], ["C", 0.0, 0.8333, 0.1127], ["C", 0.0, 0.3333, 0.1127], ["Si", 0.1667, 0.6667, 0.1503], ["Si", 0.3333, 0.0, 0.1503], ["Si", 0.1667, 0.1667, 0.1503], ["Si", 0.3333, 0.5, 0.1503], ["Si", 0.5, 0.8333, 0.1503], ["Si", 0.5, 0.3333, 0.1503], ["Si", 0.6667, 0.6667, 0.1503], ["Si", 0.8333, 0.0, 0.1503], ["Si", 0.6667, 0.1667, 0.1503], ["Si", 0.8333, 0.5, 0.1503], ["Si", 0.0, 0.8333, 0.1503], ["Si", 0.0, 0.3333, 0.1503], ["C", 1.0, 0.5, 0.1627], ["C", 0.1667, 0.8333, 0.1627], ["C", 0.0, 0.0, 0.1627], ["C", 0.1667, 0.3333, 0.1627], ["C", 0.3333, 0.6667, 0.1627], ["C", 0.3333, 0.1667, 0.1627], ["C", 0.5, 0.5, 0.1627], ["C", 0.6667, 0.8333, 0.1627], ["C", 0.5, 1.0, 0.1627], ["C", 0.6667, 0.3333, 0.1627], ["C", 0.8333, 0.6667, 0.1627], ["C", 0.8333, 0.1667, 0.1627], ["Si", 1.0, 0.5, 0.2004], ["Si", 0.1667, 0.8333, 0.2004], ["Si", 0.0, 0.0, 0.2004], ["Si", 0.1667, 0.3333, 0.2004], ["Si", 0.3333, 0.6667, 0.2004], ["Si", 0.3333, 0.1667, 0.2004], ["Si", 0.5, 0.5, 0.2004], ["Si", 0.6667, 0.8333, 0.2004], ["Si", 0.5, 1.0, 0.2004], ["Si", 0.6667, 0.3333, 0.2004], ["Si", 0.8333, 0.6667, 0.2004], ["Si", 0.8333, 0.1667, 0.2004], ["C", 0.1667, 0.6667, 0.2129], ["C", 0.3333, 0.0, 0.2129], ["C", 0.1667, 0.1667, 0.2129], ["C", 0.3333, 0.5, 0.2129], ["C", 0.5, 0.8333, 0.2129], ["C", 0.5, 0.3333, 0.2129], ["C", 0.6667, 0.6667, 0.2129], ["C", 0.8333, 0.0, 0.2129], ["C", 0.6667, 0.1667, 0.2129], ["C", 0.8333, 0.5, 0.2129], ["C", 0.0, 0.8333, 0.2129], ["C", 0.0, 0.3333, 0.2129], ["H", 0.1667, 0.6667, 0.2342], ["H", 0.3333, 0.0, 0.2342], ["H", 0.1667, 0.1667, 0.2342], ["H", 0.3333, 0.5, 0.2342], ["H", 0.5, 0.8333, 0.2342], ["H", 0.5, 0.3333, 0.2342], ["H", 0.6667, 0.6667, 0.2342], ["H", 0.8333, 0.0, 0.2342], ["H", 0.6667, 0.1667, 0.2342], ["H", 0.8333, 0.5, 0.2342], ["H", 0.0, 0.8333, 0.2342], ["H", 0.0, 0.3333, 0.2342], ["Sr", 0.6146, 0.8924, 0.8904], ["Sc", 0.4115, 0.2613, 0.7789], ["Sr", 0.1989, 0.655, 0.8882], ["O", 0.0447, 0.3322, 0.691], ["Sc", 0.68, 0.6755, 0.9421], ["O", 0.6467, 0.3374, 0.9679], ["Sr", 0.0532, 0.9957, 0.7717], ["Sc", 0.2629, 0.7008, 0.7694], ["O", 0.6583, 0.8239, 0.5799], ["O", 0.0079, 0.0168, 0.5788], ["O", 0.9148, 0.5161, 0.8512], ["O", 0.2784, 0.1672, 0.7474], ["Sc", 0.9523, 0.6385, 0.7655], ["N", 0.1791, 0.8361, 0.9642], ["Sr", 0.8027, 0.4986, 0.8945], ["N", 0.2641, 0.7039, 0.8113], ["O", 0.8377, 0.9207, 0.7143], ["Sc", 0.0558, 0.5169, 0.8236], ["Sr", 0.6906, 0.0169, 0.7292], ["O", 0.0092, 0.4801, 0.5779], ["O", 0.2794, 0.1449, 0.9163], ["O", 0.4401, 0.672, 0.8666], ["Sc", 0.4586, 0.7751, 0.8317], ["Sc", 0.3376, 0.5047, 0.9447], ["O", 0.5299, 0.817, 0.6919], ["N", 0.0824, 0.338, 0.8167], ["Sr", 0.3495, 0.9833, 0.8118], ["Sc", 0.9683, 0.2662, 0.5984], ["O", 0.6613, 0.3217, 0.5764], ["O", 0.1439, 0.9971, 0.6343], ["N", 0.363, 0.2892, 0.6285], ["Sc", 0.707, 0.2268, 0.9453], ["Sr", 0.8459, 0.8212, 0.6078], ["O", 0.3969, 0.8762, 0.9087], ["O", 0.4652, 0.4476, 0.7979], ["O", 0.0431, 0.2, 0.6308], ["Sc", 0.1747, 0.0137, 0.9469], ["Sr", 0.5958, 0.679, 0.7731], ["O", 0.8363, 0.6571, 0.966], ["N", 0.1774, 0.5084, 0.7455], ["O", 0.1841, 0.8794, 0.576], ["Sc", 0.0153, 0.323, 0.9364], ["N", 0.5264, 0.5039, 0.9176], ["N", 0.9251, 0.4716, 0.7896], ["O", 0.841, 0.4607, 0.6844], ["N", 0.2491, 0.1387, 0.8034], ["O", 0.464, 0.0331, 0.6406], ["Sc", 0.6855, 0.7535, 0.6955], ["Sc", 0.124, 0.7004, 0.5945], ["O", 0.5274, 0.2939, 0.6794], ["Sc", 0.6602, 0.402, 0.7094], ["O", 0.5976, 0.2542, 0.9143], ["N", 0.8455, 0.1807, 0.9651], ["Sc", 0.0386, 0.3559, 0.7765], ["Sc", 0.831, 0.4602, 0.5993], ["Sr", 0.7503, 0.1038, 0.8129], ["O", 0.0268, 0.7014, 0.9121], ["Sr", 0.2553, 0.3071, 0.7144], ["Sr", 0.5406, 0.9611, 0.5967], ["Sc", 0.8344, 0.9941, 0.9446], ["O", 0.1621, 0.3209, 0.5786], ["Sc", 0.3411, 0.1245, 0.6541], ["Sc", 0.0345, 0.4922, 0.713], ["N", 0.784, 0.728, 0.6613], ["Sc", 0.1763, 0.1384, 0.607], ["N", 0.005, 0.0053, 0.9644], ["Sc", 0.3834, 0.6638, 0.717], ["Sc", 0.7459, 0.303, 0.7629], ["O", 0.8326, 0.7042, 0.7824], ["Sc", 0.3729, 0.8514, 0.9477], ["Sr", 0.3443, 0.5229, 0.6035], ["O", 0.4534, 0.7999, 0.7487], ["O", 0.0549, 0.6693, 0.6324], ["Sr", 0.7258, 0.4926, 0.8169], ["N", 0.6572, 0.8245, 0.964], ["N", 0.7903, 0.144, 0.5797], ["O", 0.3379, 0.174, 0.9683], ["O", 0.6268, 0.8465, 0.8079], ["N", 0.5204, 0.5527, 0.7133], ["N", 0.8435, 0.1834, 0.7655], ["Sc", 0.4769, 0.3148, 0.938], ["O", 0.3445, 0.1759, 0.5775], ["O", 0.1606, 0.8186, 0.7616], ["Sr", 0.4181, 0.1109, 0.8828], ["O", 0.5201, 0.0297, 0.9669], ["O", 0.9156, 0.3625, 0.6283], ["O", 0.5146, 0.9778, 0.8462], ["O", 0.6973, 0.4477, 0.6288], ["O", 0.2294, 0.0852, 0.689], ["O", 0.85, 0.491, 0.7364], ["Sr", 0.6945, 0.2375, 0.6566], ["Sc", 0.0031, 0.6409, 0.948], ["N", 0.3223, 0.7108, 0.5824], ["N", 0.8779, 0.6503, 0.5807], ["Sr", 0.3312, 0.0086, 0.7236], ["O", 0.8986, 0.4232, 0.9326], ["O", 0.204, 0.6743, 0.7001], ["N", 0.3173, 0.6589, 0.9643], ["O", 0.2834, 0.535, 0.649], ["O", 0.5832, 0.2293, 0.7916], ["O", 0.169, 0.3453, 0.9665], ["Sr", 0.309, 0.7728, 0.6582], ["Sc", 0.2734, 0.3197, 0.8236], ["O", 0.7719, 0.833, 0.9153], ["Sr", 0.9952, 0.0019, 0.6715], ["Sc", 0.3969, 0.4826, 0.8853], ["Sc", 0.8698, 0.5989, 0.6546], ["N", 0.336, 0.3071, 0.8616], ["O", 0.4958, 0.4886, 0.9681], ["Sr", 0.5043, 0.4905, 0.6595], ["Sr", 0.1061, 0.1785, 0.888], ["Sc", 0.0815, 0.3772, 0.6529], ["N", 0.2087, 0.4385, 0.9101], ["Sc", 0.5087, 0.3342, 0.6004], ["O", 0.6069, 0.2151, 0.7296], ["O", 0.8933, 0.1484, 0.9131], ["O", 0.5141, 0.4928, 0.5783]]}, "structure_after_r2scan": {"lattice_angstrom": [[9.228, 5.328, 0.0], [-9.228, 5.328, 0.0], [0.0, 0.0, 50.262]], "sites_fractional": [["Si", 0.9988, 0.4917, 0.545], ["Si", 0.1659, 0.8422, 0.5443], ["Si", 0.9987, 1.0, 0.5462], ["Si", 0.1656, 0.3286, 0.546], ["Si", 0.3277, 0.6762, 0.5493], ["Si", 0.3349, 0.1691, 0.5448], ["Si", 0.5043, 0.5009, 0.5462], ["Si", 0.6687, 0.8289, 0.5476], ["Si", 0.4996, 0.0003, 0.5357], ["Si", 0.6658, 0.332, 0.5443], ["Si", 0.8438, 0.662, 0.5476], ["Si", 0.8223, 0.155, 0.5466], ["C", 0.1623, 0.6677, 0.5337], ["C", 0.3342, 0.003, 0.5314], ["C", 0.1673, 0.1653, 0.5328], ["C", 0.3336, 0.5039, 0.5356], ["C", 0.5004, 0.8321, 0.5338], ["C", 0.5005, 0.3341, 0.5324], ["C", 0.6716, 0.6651, 0.5343], ["C", 0.8305, 0.9953, 0.5332], ["C", 0.6657, 0.1673, 0.5314], ["C", 0.8342, 0.4944, 0.5324], ["C", 0.9985, 0.8348, 0.5325], ["C", 0.9974, 0.3256, 0.5333], ["Si", 0.165, 0.6659, 0.4958], ["Si", 0.3324, 0.0007, 0.4937], ["Si", 0.1665, 0.1666, 0.4954], ["Si", 0.333, 0.501, 0.4966], ["Si", 0.5002, 0.8317, 0.4949], ["Si", 0.5001, 0.3343, 0.4951], ["Si", 0.6689, 0.6668, 0.4963], ["Si", 0.8333, 0.9988, 0.4958], ["Si", 0.6678, 0.1679, 0.4938], ["Si", 0.8335, 0.4996, 0.4953], ["Si", 0.9984, 0.8329, 0.4955], ["Si", 0.9994, 0.3312, 0.4957], ["C", 0.1667, 0.5, 0.4827], ["C", 0.3333, 0.8333, 0.4827], ["C", 0.1667, 1.0, 0.4827], ["C", 0.3333, 0.3333, 0.4827], ["C", 0.5, 0.6667, 0.4827], ["C", 0.5, 0.1667, 0.4827], ["C", 0.6667, 0.5, 0.4827], ["C", 0.8333, 0.8333, 0.4827], ["C", 0.6667, 1.0, 0.4827], ["C", 0.8333, 0.3333, 0.4827], ["C", 0.0, 0.6667, 0.4827], ["C", 0.0, 0.1667, 0.4827], ["Si", 0.1667, 0.5, 0.445], ["Si", 0.3333, 0.8333, 0.445], ["Si", 0.1667, 1.0, 0.445], ["Si", 0.3333, 0.3333, 0.445], ["Si", 0.5, 0.6667, 0.445], ["Si", 0.5, 0.1667, 0.445], ["Si", 0.6667, 0.5, 0.445], ["Si", 0.8333, 0.8333, 0.445], ["Si", 0.6667, 1.0, 0.445], ["Si", 0.8333, 0.3333, 0.445], ["Si", 0.0, 0.6667, 0.445], ["Si", 0.0, 0.1667, 0.445], ["C", 0.1667, 0.6667, 0.4325], ["C", 0.3333, 0.0, 0.4325], ["C", 0.1667, 0.1667, 0.4325], ["C", 0.3333, 0.5, 0.4325], ["C", 0.5, 0.8333, 0.4325], ["C", 0.5, 0.3333, 0.4325], ["C", 0.6667, 0.6667, 0.4325], ["C", 0.8333, 0.0, 0.4325], ["C", 0.6667, 0.1667, 0.4325], ["C", 0.8333, 0.5, 0.4325], ["C", 0.0, 0.8333, 0.4325], ["C", 0.0, 0.3333, 0.4325], ["Si", 0.1667, 0.6667, 0.3949], ["Si", 0.3333, 0.0, 0.3949], ["Si", 0.1667, 0.1667, 0.3949], ["Si", 0.3333, 0.5, 0.3949], ["Si", 0.5, 0.8333, 0.3949], ["Si", 0.5, 0.3333, 0.3949], ["Si", 0.6667, 0.6667, 0.3949], ["Si", 0.8333, 0.0, 0.3949], ["Si", 0.6667, 0.1667, 0.3949], ["Si", 0.8333, 0.5, 0.3949], ["Si", 0.0, 0.8333, 0.3949], ["Si", 0.0, 0.3333, 0.3949], ["C", 1.0, 0.5, 0.3825], ["C", 0.1667, 0.8333, 0.3825], ["C", 0.0, 0.0, 0.3825], ["C", 0.1667, 0.3333, 0.3825], ["C", 0.3333, 0.6667, 0.3825], ["C", 0.3333, 0.1667, 0.3825], ["C", 0.5, 0.5, 0.3825], ["C", 0.6667, 0.8333, 0.3825], ["C", 0.5, 1.0, 0.3825], ["C", 0.6667, 0.3333, 0.3825], ["C", 0.8333, 0.6667, 0.3825], ["C", 0.8333, 0.1667, 0.3825], ["Si", 1.0, 0.5, 0.3448], ["Si", 0.1667, 0.8333, 0.3448], ["Si", 0.0, 0.0, 0.3448], ["Si", 0.1667, 0.3333, 0.3448], ["Si", 0.3333, 0.6667, 0.3448], ["Si", 0.3333, 0.1667, 0.3448], ["Si", 0.5, 0.5, 0.3448], ["Si", 0.6667, 0.8333, 0.3448], ["Si", 0.5, 1.0, 0.3448], ["Si", 0.6667, 0.3333, 0.3448], ["Si", 0.8333, 0.6667, 0.3448], ["Si", 0.8333, 0.1667, 0.3448], ["C", 0.1667, 0.6667, 0.3323], ["C", 0.3333, 0.0, 0.3323], ["C", 0.1667, 0.1667, 0.3323], ["C", 0.3333, 0.5, 0.3323], ["C", 0.5, 0.8333, 0.3323], ["C", 0.5, 0.3333, 0.3323], ["C", 0.6667, 0.6667, 0.3323], ["C", 0.8333, 0.0, 0.3323], ["C", 0.6667, 0.1667, 0.3323], ["C", 0.8333, 0.5, 0.3323], ["C", 0.0, 0.8333, 0.3323], ["C", 0.0, 0.3333, 0.3323], ["H", 0.1667, 0.6667, 0.311], ["H", 0.3333, 0.0, 0.311], ["H", 0.1667, 0.1667, 0.311], ["H", 0.3333, 0.5, 0.311], ["H", 0.5, 0.8333, 0.311], ["H", 0.5, 0.3333, 0.311], ["H", 0.6667, 0.6667, 0.311], ["H", 0.8333, 0.0, 0.311], ["H", 0.6667, 0.1667, 0.311], ["H", 0.8333, 0.5, 0.311], ["H", 0.0, 0.8333, 0.311], ["H", 0.0, 0.3333, 0.311], ["Si", 0.0001, 0.4983, 0.0075], ["Si", 0.1702, 0.8372, 0.9986], ["Si", 0.9992, 0.0006, 0.9981], ["Si", 0.1689, 0.3336, 0.9995], ["Si", 0.3303, 0.6632, 0.998], ["Si", 0.334, 0.1688, 0.001], ["Si", 0.5001, 0.4986, 0.0006], ["Si", 0.6624, 0.8316, 0.9975], ["Si", 0.5055, 0.0074, 0.9999], ["Si", 0.6612, 0.3324, 0.0006], ["Si", 0.8352, 0.6694, 0.9991], ["Si", 0.8343, 0.1655, 0.9988], ["C", 0.1666, 0.6677, 0.0123], ["C", 0.3354, 0.0019, 0.0125], ["C", 0.1658, 0.1672, 0.0123], ["C", 0.3336, 0.5003, 0.0123], ["C", 0.497, 0.8338, 0.0113], ["C", 0.4992, 0.3338, 0.0136], ["C", 0.6678, 0.6666, 0.0118], ["C", 0.8315, 0.9983, 0.0118], ["C", 0.6701, 0.1708, 0.0127], ["C", 0.8321, 0.4999, 0.012], ["C", 0.0015, 0.8339, 0.0116], ["C", 0.0017, 0.3323, 0.0126], ["Si", 0.1675, 0.6678, 0.0506], ["Si", 0.3333, 0.0002, 0.0498], ["Si", 0.1663, 0.1667, 0.0497], ["Si", 0.3338, 0.5002, 0.0498], ["Si", 0.4997, 0.8332, 0.0492], ["Si", 0.4993, 0.3328, 0.0505], ["Si", 0.6674, 0.6677, 0.0495], ["Si", 0.8324, 0.999, 0.0492], ["Si", 0.6668, 0.1665, 0.05], ["Si", 0.8324, 0.5, 0.0508], ["Si", 0.0001, 0.8341, 0.0494], ["Si", 0.0003, 0.332, 0.0507], ["C", 0.1667, 0.5, 0.0625], ["C", 0.3333, 0.8333, 0.0625], ["C", 0.1667, 1.0, 0.0625], ["C", 0.3333, 0.3333, 0.0625], ["C", 0.5, 0.6667, 0.0625], ["C", 0.5, 0.1667, 0.0625], ["C", 0.6667, 0.5, 0.0625], ["C", 0.8333, 0.8333, 0.0625], ["C", 0.6667, 1.0, 0.0625], ["C", 0.8333, 0.3333, 0.0625], ["C", 0.0, 0.6667, 0.0625], ["C", 0.0, 0.1667, 0.0625], ["Si", 0.1667, 0.5, 0.1002], ["Si", 0.3333, 0.8333, 0.1002], ["Si", 0.1667, 1.0, 0.1002], ["Si", 0.3333, 0.3333, 0.1002], ["Si", 0.5, 0.6667, 0.1002], ["Si", 0.5, 0.1667, 0.1002], ["Si", 0.6667, 0.5, 0.1002], ["Si", 0.8333, 0.8333, 0.1002], ["Si", 0.6667, 1.0, 0.1002], ["Si", 0.8333, 0.3333, 0.1002], ["Si", 0.0, 0.6667, 0.1002], ["Si", 0.0, 0.1667, 0.1002], ["C", 0.1667, 0.6667, 0.1127], ["C", 0.3333, 0.0, 0.1127], ["C", 0.1667, 0.1667, 0.1127], ["C", 0.3333, 0.5, 0.1127], ["C", 0.5, 0.8333, 0.1127], ["C", 0.5, 0.3333, 0.1127], ["C", 0.6667, 0.6667, 0.1127], ["C", 0.8333, 0.0, 0.1127], ["C", 0.6667, 0.1667, 0.1127], ["C", 0.8333, 0.5, 0.1127], ["C", 0.0, 0.8333, 0.1127], ["C", 0.0, 0.3333, 0.1127], ["Si", 0.1667, 0.6667, 0.1503], ["Si", 0.3333, 0.0, 0.1503], ["Si", 0.1667, 0.1667, 0.1503], ["Si", 0.3333, 0.5, 0.1503], ["Si", 0.5, 0.8333, 0.1503], ["Si", 0.5, 0.3333, 0.1503], ["Si", 0.6667, 0.6667, 0.1503], ["Si", 0.8333, 0.0, 0.1503], ["Si", 0.6667, 0.1667, 0.1503], ["Si", 0.8333, 0.5, 0.1503], ["Si", 0.0, 0.8333, 0.1503], ["Si", 0.0, 0.3333, 0.1503], ["C", 1.0, 0.5, 0.1627], ["C", 0.1667, 0.8333, 0.1627], ["C", 0.0, 0.0, 0.1627], ["C", 0.1667, 0.3333, 0.1627], ["C", 0.3333, 0.6667, 0.1627], ["C", 0.3333, 0.1667, 0.1627], ["C", 0.5, 0.5, 0.1627], ["C", 0.6667, 0.8333, 0.1627], ["C", 0.5, 1.0, 0.1627], ["C", 0.6667, 0.3333, 0.1627], ["C", 0.8333, 0.6667, 0.1627], ["C", 0.8333, 0.1667, 0.1627], ["Si", 1.0, 0.5, 0.2004], ["Si", 0.1667, 0.8333, 0.2004], ["Si", 0.0, 0.0, 0.2004], ["Si", 0.1667, 0.3333, 0.2004], ["Si", 0.3333, 0.6667, 0.2004], ["Si", 0.3333, 0.1667, 0.2004], ["Si", 0.5, 0.5, 0.2004], ["Si", 0.6667, 0.8333, 0.2004], ["Si", 0.5, 1.0, 0.2004], ["Si", 0.6667, 0.3333, 0.2004], ["Si", 0.8333, 0.6667, 0.2004], ["Si", 0.8333, 0.1667, 0.2004], ["C", 0.1667, 0.6667, 0.2129], ["C", 0.3333, 0.0, 0.2129], ["C", 0.1667, 0.1667, 0.2129], ["C", 0.3333, 0.5, 0.2129], ["C", 0.5, 0.8333, 0.2129], ["C", 0.5, 0.3333, 0.2129], ["C", 0.6667, 0.6667, 0.2129], ["C", 0.8333, 0.0, 0.2129], ["C", 0.6667, 0.1667, 0.2129], ["C", 0.8333, 0.5, 0.2129], ["C", 0.0, 0.8333, 0.2129], ["C", 0.0, 0.3333, 0.2129], ["H", 0.1667, 0.6667, 0.2342], ["H", 0.3333, 0.0, 0.2342], ["H", 0.1667, 0.1667, 0.2342], ["H", 0.3333, 0.5, 0.2342], ["H", 0.5, 0.8333, 0.2342], ["H", 0.5, 0.3333, 0.2342], ["H", 0.6667, 0.6667, 0.2342], ["H", 0.8333, 0.0, 0.2342], ["H", 0.6667, 0.1667, 0.2342], ["H", 0.8333, 0.5, 0.2342], ["H", 0.0, 0.8333, 0.2342], ["H", 0.0, 0.3333, 0.2342], ["Sr", 0.6177, 0.8891, 0.8907], ["Sc", 0.3921, 0.2393, 0.7783], ["Sr", 0.2066, 0.6518, 0.8886], ["O", 0.0268, 0.3073, 0.6912], ["Sc", 0.6798, 0.6716, 0.9424], ["O", 0.6473, 0.3349, 0.9681], ["Sr", 0.0349, 0.9704, 0.7726], ["Sc", 0.2401, 0.6715, 0.7718], ["O", 0.6547, 0.8191, 0.5799], ["O", 0.0013, 0.0093, 0.5786], ["O", 0.8927, 0.4873, 0.8513], ["O", 0.253, 0.1379, 0.7476], ["Sc", 0.9318, 0.613, 0.7659], ["N", 0.1832, 0.837, 0.9644], ["Sr", 0.8006, 0.4889, 0.8949], ["N", 0.249, 0.6812, 0.8138], ["O", 0.8159, 0.8925, 0.7171], ["Sc", 0.0396, 0.4909, 0.8249], ["Sr", 0.6659, 0.988, 0.7312], ["O", 0.006, 0.4763, 0.5784], ["O", 0.2821, 0.1419, 0.9163], ["O", 0.4387, 0.6662, 0.8685], ["Sc", 0.4483, 0.7592, 0.8331], ["Sc", 0.3368, 0.4996, 0.9449], ["O", 0.5088, 0.7897, 0.6946], ["N", 0.0622, 0.3094, 0.8172], ["Sr", 0.3412, 0.9665, 0.8114], ["Sc", 0.9625, 0.2581, 0.5982], ["O", 0.6635, 0.3232, 0.5771], ["O", 0.1314, 0.9794, 0.6338], ["N", 0.3561, 0.2708, 0.6287], ["Sc", 0.7084, 0.2231, 0.9459], ["Sr", 0.8417, 0.8134, 0.6078], ["O", 0.3993, 0.8724, 0.9095], ["O", 0.4437, 0.4237, 0.7975], ["O", 0.0342, 0.1839, 0.6305], ["Sc", 0.1774, 0.0132, 0.947], ["Sr", 0.5798, 0.6567, 0.7743], ["O", 0.8381, 0.6549, 0.966], ["N", 0.1577, 0.483, 0.7463], ["O", 0.1831, 0.8797, 0.5758], ["Sc", 0.016, 0.3174, 0.9365], ["N", 0.5274, 0.4983, 0.9176], ["N", 0.9157, 0.4508, 0.7902], ["O", 0.8193, 0.4435, 0.6856], ["N", 0.2346, 0.1172, 0.8037], ["O", 0.4541, 0.012, 0.642], ["Sc", 0.6657, 0.7291, 0.6976], ["Sc", 0.1183, 0.6999, 0.5941], ["O", 0.5067, 0.271, 0.6803], ["Sc", 0.6367, 0.3788, 0.7107], ["O", 0.6012, 0.2499, 0.9146], ["N", 0.8462, 0.1751, 0.9654], ["Sc", 0.0187, 0.3294, 0.777], ["Sc", 0.8344, 0.4645, 0.6013], ["Sr", 0.7426, 0.0854, 0.8144], ["O", 0.0275, 0.6975, 0.9115], ["Sr", 0.2401, 0.2779, 0.7135], ["Sr", 0.5354, 0.9546, 0.5965], ["Sc", 0.8346, 0.9894, 0.9448], ["O", 0.1576, 0.314, 0.5788], ["Sc", 0.3267, 0.1018, 0.6541], ["Sc", 0.0144, 0.4643, 0.7134], ["N", 0.7643, 0.7138, 0.6625], ["Sc", 0.17, 0.1255, 0.6066], ["N", 0.0061, 0.0018, 0.9644], ["Sc", 0.3593, 0.6325, 0.7197], ["Sc", 0.7252, 0.2787, 0.7634], ["O", 0.8105, 0.6733, 0.7837], ["Sc", 0.3777, 0.8494, 0.9482], ["Sr", 0.337, 0.5167, 0.6033], ["O", 0.43, 0.7693, 0.7512], ["O", 0.013, 0.6422, 0.6294], ["Sr", 0.7047, 0.4654, 0.8174], ["N", 0.6546, 0.8218, 0.9638], ["N", 0.7855, 0.138, 0.5794], ["O", 0.3373, 0.1726, 0.9684], ["O", 0.6158, 0.8259, 0.8098], ["N", 0.5049, 0.5246, 0.7149], ["N", 0.8215, 0.1586, 0.7667], ["Sc", 0.4779, 0.3095, 0.9378], ["O", 0.3424, 0.1716, 0.5773], ["O", 0.1411, 0.7902, 0.7629], ["Sr", 0.4204, 0.1049, 0.8827], ["O", 0.5215, 0.0299, 0.9671], ["O", 0.9054, 0.3459, 0.6291], ["O", 0.5047, 0.9639, 0.8468], ["O", 0.6862, 0.4373, 0.6298], ["O", 0.2105, 0.055, 0.6889], ["O", 0.8284, 0.4626, 0.7374], ["Sr", 0.6814, 0.2274, 0.6565], ["Sc", 0.0078, 0.6444, 0.9473], ["N", 0.3182, 0.7078, 0.5825], ["N", 0.8782, 0.6486, 0.5803], ["Sr", 0.309, 0.9805, 0.7242], ["O", 0.9066, 0.4259, 0.936], ["O", 0.1872, 0.6437, 0.7003], ["N", 0.3096, 0.652, 0.9642], ["O", 0.2719, 0.5164, 0.649], ["O", 0.5651, 0.2126, 0.7921], ["O", 0.1687, 0.3415, 0.9667], ["Sr", 0.316, 0.7558, 0.6608], ["Sc", 0.26, 0.2997, 0.8234], ["O", 0.7755, 0.8293, 0.9158], ["Sr", 0.9784, 0.9813, 0.6715], ["Sc", 0.3964, 0.4743, 0.8855], ["Sc", 0.8502, 0.5851, 0.6561], ["N", 0.3336, 0.2991, 0.8613], ["O", 0.4965, 0.4881, 0.968], ["Sr", 0.4911, 0.4712, 0.6596], ["Sr", 0.1054, 0.1723, 0.8882], ["Sc", 0.0686, 0.356, 0.6529], ["N", 0.2085, 0.4315, 0.9104], ["Sc", 0.5044, 0.3278, 0.6002], ["O", 0.5805, 0.1897, 0.7314], ["O", 0.8889, 0.1446, 0.9134], ["O", 0.5103, 0.4895, 0.5789]]}, "definitions": "The barrier for holes is the channel's valence edge less the insulator's, and that for electrons is the insulator's conduction edge less the channel's. By our own rule, the glass's valence edge passes over one filled level for every 20 anions, which in oxides usually puts it 0.2 to 0.7 eV under the highest, and with nitrogen can put it further. Its conduction edge passes over up to as many empty levels that are spread over fewer than ten atoms.", "run_times": ["r²SCAN and HSE06 on the channel's crystal (8 atoms): 8 s on 16 vCPUs (Intel Xeon).", "melt, quench and vibrations of the glass with PET-MAD, 6 runs (107 atoms): 1,844 to 2,069 s each on 4 vCPUs (AMD EPYC).", "r²SCAN relaxation of the glass in the DFT code, 6 runs (107 atoms): 149 to 769 s each on 16 vCPUs (AMD EPYC, Intel Xeon).", "levels of the glass in the DFT code, once with HSE06 and twice with dielectric-dependent PBE0, 6 runs (107 atoms): 296 to 974 s each on 16 vCPUs (AMD EPYC, Intel Xeon).", "melt and quench of the insulator on the channel with PET-MAD, 10 runs (285 atoms): 711 to 4,258 s each on 16 vCPUs (AMD EPYC, Intel Xeon).", "r²SCAN relaxation of the stack in the DFT code, 10 runs (381 atoms): 263 to 419 s each on 16 vCPUs (AMD EPYC)."]}